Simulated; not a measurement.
{"formula": "Ag2HgSCl2", "space_group": "Cmc2_1", "property": "effective masses", "method": {"name": "r²SCAN+rVV10 without spin–orbit coupling or phonons, as the bare bands' conductivity masses, averaged over each edge's carriers at 300 K", "program": "The DFT code and BoltzTraP2 26.3.1", "known_error": "In our tests against HSE06 with spin–orbit coupling, r²SCAN's mean masses were 8% off for the electrons of 12 semiconductors and 13% off for the holes of nine, which were mostly too light."}, "notes": ["A carrier's mass is the harmonic mean over directions.", "The distance to the next band is the least at one k-point, among the states within 0.1 eV of the edge.", "Coordinates of k are in the reciprocal axes of the conventional cell.", "The remaining notes are on the crystal's structure and ground state.", "r²SCAN+rVV10 puts Cu's and Ag's filled d levels too high, so such a compound's gap is typically 1 to 2 eV too narrow, and can close."], "caution": "The crystal's structure or ground state is in some doubt; see the notes after the results.", "structure": {"cell": {"a": 14.518, "b": 6.122, "c": 6.322}, "sites": [["Ag", "8b", 0.1643, 0.1174, 0], ["Hg", "4a", 0, 0.4851, 0.3642], ["S", "4a", 0, 0.2092, 0.1002], ["Cl", "8b", 0.1699, 0.2981, 0.6083]], "relaxed_in": "r²SCAN+rVV10", "starting_structure": "a calculated one, made by putting other elements into a structure from the Materials Project or the Crystallography Open Database and relaxing it with the learned potential PET-OMat"}, "values": {"electron_mass_mₑ": 0.36, "electron_masses_by_direction_mₑ": {"along b": 0.32, "along c": 0.34, "along a": 0.43}, "electron_density_of_states_mass_mₑ": 0.35, "effective_density_of_conduction_states_at_300_K_per_cm3": 5.2e+18, "conduction_bottom_at": "Γ", "distance_to_the_next_conduction_band_eV": 0.79, "hole_mass_mₑ": 2.3, "hole_masses_by_direction_mₑ": {"along b": 1.1, "along c": 5.3, "along a": 6.5}, "hole_density_of_states_mass_mₑ": 4.6, "effective_density_of_valence_states_at_300_K_per_cm3": 2.5e+20, "valence_top_at": "near k = (0, 0.55, 0)", "distance_to_the_next_valence_band_eV": 0.19}, "ground_state": {"method": "r²SCAN+rVV10", "program": "dft", "energy_above_hull_meV_per_atom": 31, "magnetic_order": "none"}, "notes_on_the_results": {"notes": ["The remaining notes are on the crystal's structure and ground state.", "The crystal's relaxation moved far from the starting structure."]}, "run_times": {"this_property": ["r²SCAN+rVV10 single point with band energies, 6 runs (12 atoms, 36 k-points): from 10 s (bands at 57 k-points) to 65 s (bands at 320 k-points) on 16 vCPUs, summing to 3.8 min.", "BoltzTraP2, band interpolation and Boltzmann transport (12 atoms, 4 bands, 544 irreducible k-points): 13 s on 4 vCPUs (Intel Xeon).", "Together these used 61 vCPU-minutes."]}}